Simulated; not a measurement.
{"formula": "MgAu8In2", "space_group": "Immm", "property": "Mössbauer parameters", "of": {"nucleus": "197Au"}, "method": {"name": "r²SCAN", "program": "dft", "known_error": "Those of linear gold(I) were 11 to 38% too small, and those of square-planar gold(III) up to 1.9 mm/s off, most of all where the measured one is near zero."}, "notes": ["Spin–orbit coupling is left out, which can move the gradients at and beside Au and In. In our tests it moved some heavy elements' by next to nothing, and Bi's in Bi₂Se₃ by over half.", "Where the asymmetry is near 1, the signs and Vzz's axis say little."], "values": {"sites": {"Au1": {"isomer_shift_mm_per_s": null, "quadrupole_splitting_mm_per_s": -0.87, "Vzz_1e21_V_per_m2": -7.56, "asymmetry": 0.73, "Vzz_axis": "along c"}, "Au2": {"isomer_shift_mm_per_s": null, "quadrupole_splitting_mm_per_s": -1.39, "Vzz_1e21_V_per_m2": -11.6, "asymmetry": 0.9, "Vzz_axis": "along b"}, "Au3": {"isomer_shift_mm_per_s": null, "quadrupole_splitting_mm_per_s": 0.93, "Vzz_1e21_V_per_m2": 8.54, "asymmetry": 0.38, "Vzz_axis": "at 73° to its shortest bond (to Au)"}}}, "structure": {"cell": {"a": 3.983, "b": 8.535, "c": 12.232}, "sites": [["Mg", "2a", 0, 0, 0], ["Au", "4h", 0, 0.2619, 0.5], ["Au", "4j", 0.5, 0, 0.172], ["Au", "8l", 0, 0.2533, 0.1634], ["In", "4i", 0, 0, 0.3576]], "relaxed_in": "r²SCAN", "starting_structure": "a calculated one from the Alexandria database"}, "ground_state": {"method": "r²SCAN", "program": "dft", "energy_above_hull_meV_per_atom": 13, "magnetic_order": "none"}, "notes_on_the_results": {"notes": ["The parameters are for atoms at rest. Velocities are for the γ ray of 77.3 keV. The splitting has the sign of eQVzz, for the ground level's tabulated quadrupole moment Q of +547 mb (Stone, IAEA, INDC(NDS)-0833, 2021). A site's number counts its element's sites in the structure's order.", "At Au1 the isomer shift comes out as +1.56 mm/s.", "At Au2 the isomer shift comes out as +0.89 mm/s.", "At Au3 the isomer shift comes out as +0.97 mm/s.", "By Löwdin's projections in the DFT code, Au1's d orbitals hold 9.72 electrons, and dxy + dx²−y² − (dxz + dyz)/2 − dz² is +0.03, with z along the axis of Vzz; Au2's d orbitals hold 9.76 electrons, and dxy + dx²−y² − (dxz + dyz)/2 − dz² is −0.01, with z along the axis of Vzz; Au3's d orbitals hold 9.73 electrons, and dxy + dx²−y² − (dxz + dyz)/2 − dz² is 0.00, with z along the axis of Vzz. These counts move charge from anions to cations, so they compare only between sites with like neighbours, and to about 0.03 electron. A positive imbalance makes Vzz more positive, but uneven p orbitals, which aren't counted, often outweigh it.", "The isomer shift is against a source in Pt, from the density at the nucleus by a straight line that is fitted to the measured shifts of 12 sites. It misses those by nearly a fifth of their range, so the shift isn't given as a value."]}, "run_times": {"this_property": ["r²SCAN single point with electric field gradients (11 atoms, 1,080 k-points): 96 s on 4 vCPUs (Intel Xeon).", "r²SCAN single point with electric field gradients on a coarser k-mesh as a check (11 atoms, 432 k-points): 43 s on 4 vCPUs (Intel Xeon).", "r²SCAN single point (11 atoms, 432 k-points): 49 s on 4 vCPUs (AMD EPYC).", "Together these used 13 vCPU-minutes."]}}